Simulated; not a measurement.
{"formula": "PbInS2Br", "space_group": "P2_1/m", "property": "effective masses", "method": {"name": "r²SCAN+rVV10 without spin–orbit coupling or phonons, as the bare bands' conductivity masses, averaged over each edge's carriers at 300 K", "program": "The DFT code and BoltzTraP2 26.3.1", "known_error": "In our tests against HSE06 with spin–orbit coupling, r²SCAN's mean masses were 8% off for the electrons of 12 semiconductors and 13% off for the holes of nine, which were mostly too light."}, "notes": ["The layers lie in the bc plane.", "A carrier's mass is the harmonic mean over directions.", "The distance to the next band is the least at one k-point, among the states within 0.1 eV of the edge.", "Spin–orbit coupling on its heavy atoms can change the masses markedly.", "Coordinates of k are in the reciprocal axes of the conventional cell."], "caution": "The crystal's structure or ground state is in some doubt; see the notes after the results.", "structure": {"cell": {"a": 6.385, "b": 5.531, "c": 8.034, "beta": 83.46}, "sites": [["Pb", "2e", 0.2491, 0.25, 0.0908], ["In", "2e", 0.0856, 0.25, 0.642], ["S", "2e", 0.8917, 0.25, 0.9245], ["S", "2e", 0.9475, 0.25, 0.3699], ["Br", "2e", 0.4764, 0.25, 0.6882]], "relaxed_in": "r²SCAN+rVV10", "starting_structure": "a calculated one from the Alexandria database"}, "values": {"electron_mass_mₑ": 0.45, "electron_masses_by_direction_mₑ": {"at 5° from c": 0.25, "at 5° from the normal to the bc plane": 0.7, "along b": 0.81}, "electron_mass_within_layers_mₑ": 0.38, "electron_density_of_states_mass_mₑ": 0.81, "effective_density_of_conduction_states_at_300_K_per_cm3": 1.8e+19, "conduction_bottom_at": "near k = (0.25, 0, −0.06)", "distance_to_the_next_conduction_band_eV": 0.61, "hole_mass_mₑ": 0.63, "hole_masses_by_direction_mₑ": {"along b": 0.23, "along c": 3.0, "normal to the bc plane": 19}, "hole_mass_within_layers_mₑ": 0.42, "hole_density_of_states_mass_mₑ": 2.9, "effective_density_of_valence_states_at_300_K_per_cm3": 1.2e+20, "valence_top_at": "near k = (0.04, 0.37, 0.5)", "distance_to_the_next_valence_band_eV": 0.2}, "ground_state": {"method": "r²SCAN+rVV10", "program": "dft", "energy_above_hull_meV_per_atom": 87, "magnetic_order": "none"}, "notes_on_the_results": {"notes": ["The remaining notes are on the crystal's structure and ground state.", "The crystal's relaxation moved far from the starting structure.", "Spin–orbit coupling narrows the gap in r²SCAN+rVV10 little, if at all. In our tests on such compounds of Pb, Bi or Po, that gap was typically 20 to 30% narrower than HSE06's, which may itself be too wide."]}, "run_times": {"this_property": ["r²SCAN+rVV10 single point with band energies, 6 runs (10 atoms, 36 k-points): from 8 s (bands at 56 k-points) to 18 s (bands at 320 k-points) on 16 vCPUs (Intel Xeon), summing to 79 s.", "r²SCAN+rVV10 single point with band energies (10 atoms, 36 k-points, bands at 1 k-point): 6 s on 4 vCPUs (Intel Xeon).", "BoltzTraP2, band interpolation and Boltzmann transport (10 atoms, 3 bands, 824 irreducible k-points): 23 s on 4 vCPUs (Intel Xeon).", "Together these used 23 vCPU-minutes."]}}